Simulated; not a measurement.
{"formula": "KNaNdTaO5", "space_group": "P4/nmm", "property": "point defect", "of": {"defect": "Na vacancy"}, "method": {"name": "DD-RSH-CAM supercell at one k-point, with the atoms held where r²SCAN left them after a search in PBEsol, and corrected for its size", "program": "VASP 6.6.1, with our DFT code for the band gap and the permittivities, and pydefect 0.10.1 for the correction"}, "notes": ["Charges from +3 to −1 were calculated, in a supercell of 72 atoms whose images lie 11.5 Å apart. There, at one mean-value k-point, away from Γ, VASP relaxed 15 defect structures with PBEsol, and then, with r²SCAN, the best at each charge that the defect held. A relaxation stops, often at its first step in the second functional, once it is predicted to gain under 4 meV more in the first or 8 meV in the second, and that gain is counted. One that runs out of steps may have up to 50 meV left. The size correction (after Kumagai and Oba) uses a static permittivity of 11.9 to 12.9 by axis.", "Each charge's spin was chosen at a k-point that splits degenerate levels, and in PBEsol unless another came close there, so a higher one may be the true one. Only the nearest neighbours are listed, so longer bonds may be left out.", "The remaining notes are on the crystal's structure and ground state.", "Nd is calculated as trivalent, with its 4f electrons held in the core, so their moment and levels are left out. Its PAW file is pslibrary's, regenerated with an added f projector that was set by agreement with VASP.", "The gap in r²SCAN is usually too narrow, but the 4f levels that are left out, above all Pr's and Tb's, can really lie inside a wide gap, and make the real one narrower still.", "The ground state's values with spin–orbit coupling are our DFT code's without it, plus the changes that VASP finds in r²SCAN, since our DFT code can't add it with our PAW files that hold 4f electrons in the core."], "caution": "Some of these results are doubtful; see the notes after them.", "structure": {"origin_choice": 2, "cell": {"a": 5.742, "c": 8.246}, "sites": [["K", "2a", 0.75, 0.25, 0], ["Na", "2c", 0.25, 0.25, 0.2409], ["Nd", "2b", 0.75, 0.25, 0.5], ["Ta", "2c", 0.25, 0.25, 0.7431], ["O", "2c", 0.25, 0.25, 0.9664], ["O", "8j", 0.0201, 0.0201, 0.6726]], "relaxed_in": "r²SCAN", "starting_structure": "a calculated one from the Materials Project"}, "values": {"host_band_gap_eV": 6.81, "stable_charges": null, "transition_levels": [{"charges": "+3/+2", "above_valence_band_eV": 1.72, "below_conduction_band_eV": 5.09}, {"charges": "+2/-1", "above_valence_band_eV": null, "below_conduction_band_eV": null}]}, "ground_state": {"method": "r²SCAN", "program": "our DFT code", "energy_above_hull_meV_per_atom": 0, "magnetic_order_without_4f_moments": "none"}, "notes_on_the_results": {"notes": ["VASP then ran DD-RSH-CAM on five of the defect's structures and on the perfect cell, with the atoms held. Those are the states that were stable in r²SCAN or might become so, and the hybrid hasn't tested any other charge. The valence-band top is the perfect cell's highest level, moved by r²SCAN's step from its k-point to the true top, and the gap of 6.8 eV is DD-RSH-CAM's by our DFT code. These values leave out spin–orbit coupling, which hardly changes the ground state's gap. The 4f electrons of Nd are held in the core, so any band edge, level or trapping that they would bring is left out. DD-RSH-CAM's share of exact exchange falls from 100% at short range to 31% at long range, which is the inverse of the crystal's electronic permittivity, and is half way between at 0.4 Å. Where a band edge is made of d levels whose shell isn't full, DD-RSH-CAM's gap can be far too wide: by 1 to 3 eV in the monoxides from MnO to NiO (Liu et al., 2020, J. Phys.: Condens. Matter 32, 015502). In our tests it is 0.7 eV too wide in TiO₂, whose shell is empty, and in LiCoO₂, whose cobalt has no moment, it is 6.5 eV where HSE06 gives 4.2.", "The study in r²SCAN has these doubts. The closed shell at a charge of +1 came out unstable beside a stable open one, from whose structure it wasn't started. So a lower form or spin of it may have been missed, and its energy and levels aren't settled. By this method a hole also traps itself in the perfect crystal, by 0.81 eV, so no more than the rest of its depth binds it to the defect. The hybrid ran only on its structures, so a level beside a charge of +1 isn't settled here either.", "As the Fermi level rises through the gap, the defect's charge seems to go from +3 to +2, then −1. (+3/+2) lies 1.72 eV above the valence-band top and 5.09 eV below the conduction-band bottom. (+2/−1) isn't settled, and came out 2.45 eV above the valence-band top and 4.36 eV below the conduction-band bottom. It takes more than one electron at once (negative U), and there the charge +1 lies 1.05 eV higher and 0 lies 0.29 eV higher.", "Counting from the valence-band top, the study from r²SCAN's energies, in HSE06's gap of 5.0 eV, has (+3/+2) at 0.48 eV; (+2/0) unsettled at 0.64 eV; (0/−1) at 1.16 eV. That puts (+3/+2) 4.49 eV and (0/−1) 3.81 eV below HSE06's conduction-band bottom. That study's energy at a charge of 0 isn't plain r²SCAN's, whose self-interaction tends to spread a carrier. The trapped hole's energy is taken from its orbital, as calculated in the same structure without that carrier. Not all of that study's levels are settled.", "At a charge of −1, its 5 nearest O (at first 2.26 to 2.31 Å away) move about 0.1 Å outwards. At a charge of +2, with one unpaired electron and 97% of the atoms' spin on two O, one O atom nearby moves 1.7 Å, and then has 1 O at 1.35 Å, while one other O atom moves 0.9 Å towards the site. At a charge of +3, with two unpaired electrons and 96% of the atoms' spin on two O, one O atom nearby moves 1.2 Å towards the site, and then has 1 O at 1.24 Å, while one other O atom moves 1.1 Å towards the site.", "At a charge of +3, DD-RSH-CAM leaves a force of 4.5 eV/Å, net of any in the perfect cell, on an atom, so that state might gain up to some tenths of an eV by relaxing. With self-interaction taken out, the study in r²SCAN traps a hole 1.16 eV from the valence-band top, at a charge of 0. Methods can differ by half an eV or more on such a carrier, even on one structure.", "In the study in r²SCAN, the last hole at a charge of +3 is bound hardly more deeply, if at all, than one that traps itself in the perfect crystal, which gains 0.81 eV with its self-interaction avoided. So it may belong or pass to the host, and that charge may not be stable."], "on_the_method": {"known_error": "This sort of defect wasn't checked systematically, but donors' levels deeper than 0.1 eV were 0.4 eV from measured ones on average, and anion vacancies' 0.2 eV."}}, "run_times": {"this_property": ["Our DFT code, r²SCAN DFPT permittivity and Born charges with their ground state (18 atoms, 36 k-points): 67 s on 16 vCPUs (AMD EPYC).", "Our DFT code, RPA@r²SCAN dielectric matrix at one q-point with its ground state (18 atoms, 2 k-points, 1,134 empty bands, 150 eV screening cutoff): 23 s on 16 vCPUs (Intel Xeon).", "Our DFT code, DD-RSH-CAM single point (18 atoms, 32 k-points): 36 s on 16 vCPUs (Intel Xeon).", "Our DFT code, r²SCAN single point (18 atoms, 36 k-points): 5 s on 4 vCPUs (AMD EPYC).", "Our DFT code, HSE06 single point (18 atoms, 32 k-points): 19 s on 16 vCPUs (AMD EPYC).", "Our DFT code, r²SCAN single point with band energies (18 atoms, 64 k-points, bands at 4 k-points): 15 s on 4 vCPUs (Intel Xeon).", "Our DFT code, r²SCAN DFPT Γ-point phonons, permittivity and Born charges with their ground state (18 atoms, 36 k-points): 2.6 min on 16 vCPUs (AMD EPYC).", "pydefect, finite-size charge corrections, 26 runs: 2 to 4 s each on 4 vCPUs, summing to 68 s.", "Its runs, timed or not, include those on the perfect crystal, and the semilocal search for the defect's structures."]}}